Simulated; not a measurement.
{"formula": "Mg2Zr2CuAgAu2", "space_group": "P-4m2", "property": "Mössbauer parameters", "of": {"nucleus": "197Au"}, "method": {"name": "r²SCAN", "program": "dft", "known_error": "Those of linear gold(I) were 11 to 38% too small, and those of square-planar gold(III) up to 1.9 mm/s off, most of all where the measured one is near zero."}, "notes": ["Spin–orbit coupling is left out, which can move the gradients at and beside Au. In our tests it moved some heavy elements' by next to nothing, and Bi's in Bi₂Se₃ by over half.", "The line was fitted to shifts from −1.47 to +2.45 mm/s, so one outside that range may be further off."], "caution": "Some of these results are doubtful; see the notes after them.", "structure": {"cell": {"a": 4.669, "c": 6.641}, "sites": [["Mg", "2g", 0, 0.5, 0.2478], ["Zr", "2g", 0, 0.5, 0.7615], ["Cu", "1a", 0, 0, 0], ["Ag", "1c", 0.5, 0.5, 0.5], ["Au", "1b", 0.5, 0.5, 0], ["Au", "1d", 0, 0, 0.5]], "relaxed_in": "r²SCAN", "starting_structure": "a calculated one from the Open Quantum Materials Database"}, "values": {"sites": {"Au1": {"isomer_shift_mm_per_s": null, "quadrupole_splitting_mm_per_s": 0.05, "Vzz_1e21_V_per_m2": 0.48, "asymmetry": 0, "Vzz_axis": "along c"}, "Au2": {"isomer_shift_mm_per_s": null, "quadrupole_splitting_mm_per_s": -0.08, "Vzz_1e21_V_per_m2": -0.74, "asymmetry": 0, "Vzz_axis": "along c"}}}, "ground_state": {"method": "r²SCAN", "program": "dft", "energy_above_hull_meV_per_atom": 6, "magnetic_order": "none"}, "notes_on_the_results": {"notes": ["The parameters are for atoms at rest. Velocities are for the γ ray of 77.3 keV. The splitting has the sign of eQVzz, for the ground level's tabulated quadrupole moment Q of +547 mb (Stone, IAEA, INDC(NDS)-0833, 2021). A site's number counts its element's sites in the structure's order.", "At Au1 the isomer shift comes out as +5.83 mm/s.", "At Au2 the isomer shift comes out as +5.20 mm/s.", "At Au2, a coarser mesh of k-points changes the quadrupole splitting by 0.02 mm/s.", "By Löwdin's projections in the DFT code, Au1's d orbitals hold 9.58 electrons, and dxy + dx²−y² − (dxz + dyz)/2 − dz² is 0.00, with z along the axis of Vzz; Au2's d orbitals hold 9.63 electrons, and dxy + dx²−y² − (dxz + dyz)/2 − dz² is 0.00, with z along the axis of Vzz. These counts move charge from anions to cations, so they compare only between sites with like neighbours, and to about 0.03 electron. A positive imbalance makes Vzz more positive, but uneven p orbitals, which aren't counted, often outweigh it.", "The isomer shift is against a source in Pt, from the density at the nucleus by a straight line that is fitted to the measured shifts of 12 sites. It misses those by nearly a fifth of their range, so the shift isn't given as a value."]}, "run_times": {"this_property": ["r²SCAN single point with electric field gradients (8 atoms, 2,704 k-points): 2.3 min on 4 vCPUs (Intel Xeon).", "r²SCAN single point with electric field gradients on a coarser k-mesh as a check (8 atoms, 1,280 k-points): 79 s on 4 vCPUs (Intel Xeon).", "r²SCAN single point (8 atoms, 640 k-points): 41 s on 4 vCPUs (AMD EPYC).", "Together these used 17 vCPU-minutes."]}}